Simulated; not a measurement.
{"formula": "BaMo2O4(PO4)2", "space_group": "P2_1/c", "property": "Seebeck coefficient against doping and temperature", "of": {"carriers": "electrons"}, "method": {"name": "Boltzmann equation at a constant relaxation time, on r²SCAN's bands with spin–orbit coupling", "program": "The DFT code and BoltzTraP2 26.3.1", "known_error": "In our only tests with gaps over 1 eV in r²SCAN, on three oxides and TiCoSb, whose gaps reach 2.2 eV, it fell short of all 14 measured coefficients, typically by a third. Our checks add no k-points between the lines that a note describes, so a value can occasionally be off by several times what they show, above all where many bands cross near an edge, as in a supercell."}, "notes": ["Each mass is that of one parabolic band with as many electrons and the same conductivity or Seebeck coefficient.", "The values without an axis are for grains of all orientations side by side. In so low a symmetry the axes are the conductivity's principal ones, which are found anew at each doping and temperature.", "While one sign of carrier conducts, the coefficient depends on how the relaxation time changes with energy, and not on its length. The second set of values has scattering in proportion to the density of states, which in doped crystals missed measurements by more, nearly always falling short, and sometimes had the wrong sign.", "Doping only moves the Fermi level in the static crystal's bands, which is crude at 10²¹ per cm³. Phonon drag and polarons are left out, and whether the crystal can be so doped or so heated isn't calculated.", "The remaining notes are on the crystal's structure and ground state.", "In a wide-gap oxide of Ti, V, Nb, Ta, Mo or W, the gap in r²SCAN is typically 0 to 15% below the measured edge of absorption, by our tests."], "caution": "Some of these results are doubtful; see the notes after them.", "structure": {"cell": {"a": 6.396, "b": 7.174, "c": 10.045, "beta": 95.04}, "sites": [["Ba", "2a", 0, 0, 0], ["Mo", "4e", 0.273, 0.0324, 0.6745], ["P", "4e", 0.2356, 0.0554, 0.344], ["O", "4e", 0.0437, 0.5745, 0.8156], ["O", "4e", 0.2197, 0.1644, 0.4731], ["O", "4e", 0.231, 0.6808, 0.1016], ["O", "4e", 0.2499, 0.1784, 0.2203], ["O", "4e", 0.3155, 0.5226, 0.3394], ["O", "4e", 0.4335, 0.5709, 0.857]], "relaxed_in": "r²SCAN", "starting_structure": "a measured one from the Crystallography Open Database"}, "values": {"net_doping_per_cm3": [1e+18, 1e+19, 1e+20, 1e+21], "seebeck_coefficient_microvolt_per_K": {"300 K": [-763, -565, -366, -169], "600 K": [-821, -623, -425, -227], "900 K": [-844, -646, -447, -247]}, "seebeck_coefficient_with_scattering_by_density_of_states_microvolt_per_K": {"300 K": [-752, -553, -355, -159], "600 K": [-834, -636, -438, -244], "900 K": [-864, -665, -467, -269]}, "seebeck_coefficient_by_axis_microvolt_per_K": {"best conducting": {"300 K": [-755, -557, -358, -160], "600 K": [-815, -616, -418, -221], "900 K": [-841, -643, -444, -245]}, "second": {"300 K": [-792, -594, -395, -199], "600 K": [-841, -642, -444, -244], "900 K": [-853, -655, -456, -254]}, "third": {"300 K": [-774, -576, -377, -179], "600 K": [-824, -626, -427, -228], "900 K": [-841, -642, -444, -243]}}, "conductivity_over_relaxation_time_1e18_per_ohm_m_s": {"300 K": [0.004, 0.04, 0.39, 3.5], "600 K": [0.0028, 0.028, 0.27, 2.6], "900 K": [0.0022, 0.022, 0.22, 2.1]}, "conductivity_over_relaxation_time_by_axis_1e18_per_ohm_m_s": {"best conducting": {"300 K": [0.0089, 0.088, 0.87, 7.7], "600 K": [0.0057, 0.057, 0.57, 5.3], "900 K": [0.0046, 0.046, 0.46, 4.3]}, "second": {"300 K": [0.0021, 0.021, 0.21, 2.0], "600 K": [0.0018, 0.018, 0.18, 1.8], "900 K": [0.0016, 0.016, 0.16, 1.5]}, "third": {"300 K": [0.00094, 0.0094, 0.094, 0.87], "600 K": [0.00069, 0.0069, 0.069, 0.66], "900 K": [0.00056, 0.0056, 0.056, 0.54]}}, "fermi_level_above_the_conduction_band_bottom_eV": {"300 K": [-0.18, -0.12, -0.06, 0.0], "600 K": [-0.41, -0.29, -0.17, -0.05], "900 K": [-0.65, -0.47, -0.29, -0.1]}, "conductivity_mass_in_electron_masses": {"300 K": [7.1, 7.1, 7.2, 8.0], "600 K": [10, 10, 10, 11], "900 K": [13, 13, 13, 13]}, "seebeck_mass_in_electron_masses": {"300 K": [8.1, 8.1, 8.0, 7.3], "600 K": [6.3, 6.3, 6.3, 6.0], "900 K": [5.0, 5.0, 5.0, 4.8]}, "highest_power_factor_over_relaxation_time_1e10_W_per_m_K2_s": {"300 K": 10, "600 K": 13, "900 K": 13}, "doping_at_that_power_factor_per_cm3": {"300 K": 8e+20, "600 K": 1e+21, "900 K": 1e+21}, "seebeck_coefficient_at_that_power_factor_microvolt_per_K": {"300 K": -188, "600 K": -227, "900 K": -247}, "gap_of_these_bands_eV": 3.28}, "ground_state": {"method": "r²SCAN", "program": "dft", "energy_above_hull_meV_per_atom": 0, "magnetic_order": "none"}, "notes_on_the_results": {"notes": ["The electrons are so heavy that they may hop rather than move in bands, which the calculation assumes.", "The bands have a gap of 3.28 eV, against a gap of 3.28 eV without spin–orbit coupling.", "Within 0.3 eV of their bottom, the conduction bands have minima at the zone-boundary point k = (0.5, 0, 0) (one valley), at the zone-boundary point k = (0.5, 0.5, 0) (one valley, 0.02 eV higher) and at the zone-boundary point k = (0.5, 0.5, −0.5) (one valley, shared by 2 bands, 0.09 eV higher). Here k is in the reciprocal axes of the conventional cell. Valleys with a barrier of under 15 meV between them count as one. Where two bands cross, the interpolation can make the crossing look like a valley.", "The sums count the calculated bands' states within 1.2 eV of the band edges, with BoltzTraP2's limit on the Fermi function's argument (fd._FD_XMAX) set to 60. For the second set, our script finds the mean squared velocity at each energy in bins of 0.005 meV, on up to eight randomly shifted k-meshes.", "BoltzTraP2 interpolated the bands from 311 k-points that symmetry leaves distinct, and misses further points near the edges by about 2 meV. The crystal's lattice planes lie up to 10.0 Å apart, so each k-point near a band edge was put on a line of 12 across the zone, at right angles to those planes. As a check, the sums were repeated with lines of half as many, and with a Fourier series that is smoother from one line to the next, each time with other random shifts. That changes the given tables of Seebeck coefficients and conductivities by 2% or less, with a coefficient's size taken as at least 86 μV/K and at most 500.", "The highest power factor is sought among the dopings of 10¹⁷ to 10²¹ per cm³ that give the coefficient the carriers' own sign, and leave the Fermi level within 0.5 eV of the gap. At 600 and 900 K it is still rising at one of those limits."]}, "run_times": {"this_property": ["r²SCAN+SOC single point with band energies, 2 runs (34 atoms, 24 k-points): 46 s (bands at 32 k-points) and 2.1 min (bands at 102 k-points) on 16 vCPUs (AMD EPYC).", "r²SCAN+SOC single point with band energies, 2 runs (34 atoms, 24 k-points): 3.7 min (bands at 111 k-points) and 5.0 min (bands at 112 k-points) on 16 vCPUs (Intel Xeon).", "BoltzTraP2, band interpolation and Boltzmann transport, 3 runs (34 atoms, 28 bands): from 23 s (158 irreducible k-points) to 26 s (311 irreducible k-points) on 4 vCPUs (AMD EPYC), summing to 72 s.", "BoltzTraP2, band interpolation and search for valleys (34 atoms, 28 bands, 94 irreducible k-points): 2 s on 4 vCPUs (AMD EPYC).", "Together these used 3.2 vCPU-hours."]}}